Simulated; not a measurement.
{"formula": "Hf3C2", "space_group": "R-3m", "property": "relaxed structure and formation energy", "method": {"name": "r²SCAN", "program": "dft", "known_error": "On alloys and other crystals with few anions or none in our tests, it missed measured formation enthalpies by 0.05 eV per atom and volumes by 1.5% on average. Its competing phases and elements may have used any of our builds. Put on one zero, their energies agreed within 0.13 meV per atom in nine of ten, but about one magnetic run in fifty ended in another state."}, "notes": ["A learned potential took the relaxation's first steps, and DFT finished it. No distortion of lower symmetry was looked for, except any that an order of spins or orbitals brings, so the crystal may be unstable against one.", "The values with spin–orbit coupling rest on a further run, with no atom moved. All the others leave it out.", "The hull is built from a list of measured and predicted phases of these elements, in the same method. Most of those were relaxed by a learned potential and then loosely by DFT, which in a few left the potential's cell as it was.", "In our tests the cohesive energies of 22 transition metals missed by 0.4 eV per atom on average, and a compound carries its elements' errors in proportion.", "The states at the Fermi level are averaged over about 0.1 eV.", "A label such as Hf1 counts that element's sites, in the structure's order.", "The formation energy is relative to hcp Hf and graphite."], "structure": {"cell": {"a": 3.287, "c": 23.88}, "sites": [["Hf", "3a", 0, 0, 0], ["Hf", "6c", 0, 0, 0.2256], ["C", "6c", 0, 0, 0.3911]], "relaxed_in": "r²SCAN", "before_relaxation": {"source": "a calculated one from the Alexandria database", "space_group": "R-3m", "cell": {"a": 3.295, "c": 23.956}, "sites": [["Hf", "3a", 0, 0, 0], ["Hf", "6c", 0, 0, 0.2259], ["C", "6c", 0, 0, 0.3911]]}}, "values": {"formation_energy_eV_per_atom": -0.897, "energy_above_hull_meV_per_atom": 32, "cohesive_energy_eV_per_atom": 7.76, "band_gap_eV": 0.0, "states_at_fermi_level_per_eV_per_atom": 0.47, "unenhanced_sommerfeld_coefficient_mJ_per_K2_per_mol_of_atoms": 1.11, "density_g_per_cm3": 12.47, "volume_Å3_per_atom": 14.9, "magnetic_order": "none", "formation_energy_with_spin_orbit_eV_per_atom": -0.899, "band_gap_with_spin_orbit_eV": 0.0, "states_at_fermi_level_with_spin_orbit_per_eV_per_atom": 0.49, "dimensions_of_bonding": 3, "is_polar": false, "nearest_neighbours_Å": {"Hf–C": 2.24}, "neighbours": {"Hf1": "6 C at 2.35 Å and 12 Hf (6 at 3.20 and 6 at 3.29 Å) [HfC₆ octahedron]", "Hf2": "3 C at 2.24 Å and 12 Hf (3 at 3.20, 6 at 3.29 and 3 at 3.39 Å)", "C": "6 Hf (3 at 2.24 and 3 at 2.35 Å)"}, "lowest_mixture_of_other_formulas": [{"formula": "Hf6C5", "space_group": "C2/m", "share_of_atoms": 0.55, "formation_energy_eV_per_atom": -1.04, "structure_is_from": "Alexandria"}, {"formula": "Hf2C", "space_group": "Fd-3m", "share_of_atoms": 0.45, "formation_energy_eV_per_atom": -0.766, "structure_is_by_analogy": true}], "energy_above_that_mixture_meV_per_atom": 20}, "notes_on_the_results": {"notes": ["Through its 6 C, Hf1 shares edges with 12 Hf, and corners with 6 Hf (Hf–C–Hf 176°). Through its 3 C, Hf2 shares edges with 3 Hf, and corners with 9 Hf (Hf–C–Hf 94 to 176°).", "The crystal lies 32 meV per atom above another structure of this formula, one from Alexandria in space group Fddd. That structure has a formation energy of −0.929 eV per atom and 14.9 Å³ per atom, and is listed with 20 atoms in its primitive cell. On its own mesh of k-points, that structure's gap is zero in r²SCAN.", "No lower state came from starting with parallel or opposed spins. The relaxation ended with a net 0.06 μB in its cell of 5 atoms, which counts as only a trace, so the final run had no spin."]}, "run_times": {"relaxation_and_ground_state": ["The learned potential PET-MAD, first guess at the structure, which DFT may not use (5 atoms): 12 s on 4 vCPUs (AMD EPYC).", "r²SCAN single point, 9 runs: from 6 s (5 atoms, 121 k-points, spin-polarised) to 51 s (10 atoms, 256 k-points, spin-polarised, light settings) on 4 vCPUs (AMD EPYC), summing to 2.6 min.", "r²SCAN single point, 2 runs (10 atoms, 256 k-points, spin-polarised, light settings): 25 to 26 s each on 16 vCPUs (AMD EPYC).", "r²SCAN relaxation (5 atoms, 675 k-points, spin-polarised, 5 steps): 14 s on 16 vCPUs (AMD EPYC).", "r²SCAN single point with band energies (5 atoms, 722 k-points, bands at 319 k-points): 21 s on 4 vCPUs (AMD EPYC).", "r²SCAN single point with density of states (5 atoms, 432 k-points, 3,456-point k-mesh for the density of states): 10 s on 4 vCPUs (AMD EPYC).", "r²SCAN+SOC single point with density of states (5 atoms, 432 k-points, 3,456-point k-mesh for the density of states): 22 s on 16 vCPUs (AMD EPYC).", "Together these used 36 vCPU-minutes."]}}